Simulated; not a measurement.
{"material": "amorphous SiO₂/largely crystalline HfO₂ with an oxide layer of 50% Al and 50% P", "family": "dipole layers between amorphous silica and largely crystalline hafnia", "design": {"dopant": "P", "codopant": "Al", "share": 50}, "added_cations_1e14_per_cm2": {"Al": 3.63, "P": 3.63}, "method": "Learned potentials made this structure. NEP89 quenched the two films, and PET-MAD relaxed them, and then, with every mass set to 25 u, melted the middle of the stack at 5000 K, held it at 3200 K for 4.5 ps, cooled it to 1400 K in 9 ps and then to 100 K, and relaxed it. r²SCAN at 500 eV (PAW, Γ point, dipole correction) then relaxed it for up to 12 steps, towards 0.12 eV/Å. Atoms tagged 0 stayed where the potentials put them, and those tagged 2 moved as one body. The undoped stacks' and crystalline oxides' values were calculated beforehand in the DFT code, with the same PAW files. A threshold shift is the vacuum step of a blank, which is the same stack with a layer of HfO₂, less this stack's. In trials with P alone, no chain of bonds joined the silica to the hafnia in 3 of 16 cells. The shift of such a cell is that of two separate faces with the oxide between them, and not of a bonded gate stack.", "check_against_measurements": "This method missed its check: for six elements, differences between mean shifts were 0.32 V off, where 0.25 was allowed and predicting no change gives 0.44. That supports a large change's direction, and not its size. The other quantities are unchecked. Measured with Al alone, in other stacks: +40 mV for each 10¹⁴/cm² (Suarez-Segovia et al., IEEE Electron Device Letters), and +0.12 V for 0.56 nm of its oxide (Zheng et al., IEEE Transactions on Electron Devices, 2022). No measured shift was compared for P.", "limits": "There is no silicon channel, gate metal or fixed charge, and the layer was put at the interface by hand. The potentials have no explicit long-range electrostatics. PET-MAD's energies favour large dipoles more than r²SCAN's do, so it probably exaggerates differences between layers. The slab's free faces can set its gap. The melt's height is fixed by an assumed volume for each oxide, which the added thickness mostly repeats.", "note": "This is one small glass. Its step scatters from glass to glass by 0.6 to 1.2 V, depending on the layer, so only the mean of many is a prediction. A state's shares are as the DFT code divides it among the atoms, and another division would give other shares.", "zero_of_the_shifts": "The blank only adds HfO₂ to HfO₂, which should shift nothing, yet its vacuum step lies 0.26 ± 0.05 V from that of the stack with no layer, for an unknown cause. So the zero of these shifts is unsure by about that much, and those from the blank were mostly more negative than the measured ones. This layer's mean shift is negative from the blank and positive from the stack with no layer, so the calculation doesn't show which way it moves a threshold.", "threshold_shift_of_all_cells_V": {"mean": -0.025, "standard_error": 0.11, "cells": 124, "mean_from_the_stack_with_no_layer": 0.246}, "r2SCAN": {"vacuum_step_hafnia_less_silica_eV": -2.864, "slab_gap_eV": 3.583, "highest_filled_state_shares": {"O": 0.96, "Si": 0.03, "Hf": 0.0, "Al": 0.01, "P": 0.0}, "lowest_empty_state_shares": {"O": 0.4, "Si": 0.0, "Hf": 0.6, "Al": 0.0, "P": 0.0}, "threshold_shift_V": 2.116, "largest_force_left_eV_per_angstrom": 0.069, "dopants": {"Al": {"effective_coordination_number": 4.04, "oxygen_bond_angstrom": 1.799, "share_of_its_oxygens_on_Si": 0.71, "share_of_its_oxygens_on_Hf": 0.36}, "P": {"effective_coordination_number": 3.98, "oxygen_bond_angstrom": 1.535, "share_of_its_oxygens_on_Si": 0.19, "share_of_its_oxygens_on_Hf": 0.75}}, "Si_O_Si_bridges": 40, "oxygens_on_one_Si": 16, "O_O_bonds": 0}, "structure_from_the_learned_potentials": {"cell_angstrom": [10.5, 10.5, 29.0], "elements": "O Si Si O Si Si O O O O O O O O Si Si O Si O O Si O Si O O O O O O O O O Si Si Si Si O Si O O O O O O O O O Si Si Si O O Si O Si Si Si O O Si O Si O O O O O O O O Si O O O O Hf O Hf Hf O O Hf O O Hf O O O O O O O O O Hf O O O O Hf Hf O Hf Hf Hf O O Hf O Hf O O Hf Hf Hf O Hf O Hf Hf O Hf O O O O O O O O O O O O Hf O O Hf O O Hf Hf O O O O O Al O Al O P O Al P O O O Al O O P O O O O P O", "tags": "001111010100100111101010100001111000001110011111100001000101111000001001212112212111211222221112121212211222212222211212111111122121111222211212111111111111111111111111", "positions_angstrom": [[3.792, 8.636, 7.45], [7.759, 6.128, 5.717], [8.189, 10.351, 9.911], [4.589, 9.824, 11.889], [10.301, 8.813, 8.637], [1.459, 3.558, 14.44], [2.529, 9.743, 5.521], [4.312, 5.007, 9.641], [0.84, 8.974, 7.324], [9.688, 7.307, 8.794], [9.82, 1.981, 7.853], [0.315, 0.647, 5.833], [8.341, 9.166, 11.02], [5.934, 2.507, 5.427], [5.158, 8.145, 8.192], [3.003, 10.089, 11.41], [9.088, 4.138, 12.228], [3.113, 1.442, 8.766], [1.947, 10.468, 12.521], [5.305, 6.587, 7.809], [1.984, 3.662, 10.344], [7.894, 6.068, 7.328], [5.621, 5.729, 12.711], [7.062, 10.428, 5.381], [5.766, 2.699, 9.898], [6.581, 5.103, 5.269], [7.075, 1.338, 7.579], [5.059, 8.904, 5.144], [7.426, 7.683, 5.308], [5.243, 8.251, 9.777], [4.211, 4.969, 16.354], [2.984, 0.619, 10.153], [8.668, 5.5, 12.946], [0.003, 4.905, 5.856], [1.467, 10.311, 6.606], [2.9, 5.617, 5.65], [6.392, 8.9, 7.449], [5.436, 4.038, 5.734], [4.619, 5.33, 13.959], [4.988, 7.066, 12.099], [6.598, 0.18, 9.72], [0.161, 3.307, 5.703], [8.515, 2.015, 5.53], [7.143, 6.003, 13.122], [1.029, 2.382, 13.486], [8.82, 1.272, 10.345], [2.59, 2.983, 8.961], [0.294, 6.193, 14.587], [6.059, 1.439, 8.865], [7.073, 1.446, 5.96], [10.377, 5.223, 7.455], [4.625, 1.343, 8.158], [3.629, 8.592, 5.814], [5.67, 4.442, 11.764], [6.535, 8.962, 5.81], [9.963, 1.967, 6.233], [4.356, 5.309, 8.074], [3.327, 3.341, 11.285], [9.2, 5.596, 5.135], [4.775, 3.774, 10.616], [0.491, 2.946, 10.526], [4.515, 8.317, 11.214], [9.007, 9.807, 8.568], [1.372, 5.433, 5.182], [4.016, 4.548, 5.063], [2.956, 5.472, 7.276], [5.168, 4.098, 7.35], [2.117, 0.875, 7.68], [1.39, 5.15, 10.574], [3.246, 7.139, 5.242], [9.157, 5.873, 8.308], [9.261, 5.657, 14.453], [4.436, 7.604, 23.937], [7.917, 9.412, 20.248], [0.938, 10.418, 23.892], [10.05, 0.632, 19.998], [4.503, 9.347, 20.258], [0.938, 3.799, 22.402], [4.438, 9.05, 22.415], [4.75, 2.089, 16.982], [6.19, 5.214, 21.92], [2.65, 10.118, 19.851], [2.922, 6.155, 18.514], [9.693, 10.049, 18.423], [4.437, 3.798, 22.404], [1.336, 1.178, 19.729], [0.632, 9.301, 20.37], [6.19, 10.463, 21.93], [0.937, 5.164, 23.877], [7.936, 10.418, 23.891], [7.94, 5.165, 23.877], [2.688, 5.212, 21.921], [3.372, 7.774, 16.498], [0.306, 8.69, 16.452], [6.646, 2.765, 17.124], [7.935, 2.36, 23.933], [9.893, 9.949, 13.17], [7.935, 7.605, 23.936], [0.529, 3.375, 15.839], [6.187, 6.46, 23.507], [1.637, 7.376, 17.371], [4.436, 2.358, 23.935], [0.938, 9.052, 22.417], [6.416, 5.305, 19.804], [9.668, 5.032, 19.734], [2.688, 2.684, 22.12], [9.688, 7.937, 22.125], [7.938, 9.051, 22.416], [9.686, 10.464, 21.935], [4.785, 6.696, 17.189], [6.187, 7.937, 22.124], [2.687, 10.465, 21.933], [9.687, 6.459, 23.507], [9.686, 1.217, 23.516], [2.687, 6.46, 23.507], [3.991, 0.954, 18.99], [2.776, 4.637, 19.687], [0.938, 2.36, 23.932], [9.304, 8.119, 19.263], [6.187, 1.213, 23.514], [5.723, 3.407, 15.14], [10.013, 8.508, 11.764], [3.112, 3.455, 14.755], [4.608, 4.209, 20.288], [0.904, 4.088, 20.286], [6.856, 1.482, 18.702], [5.543, 6.856, 19.0], [9.687, 2.685, 22.121], [4.442, 10.416, 23.889], [0.236, 6.749, 19.033], [4.439, 5.164, 23.877], [6.474, 4.449, 17.984], [2.492, 1.153, 16.942], [8.036, 3.942, 20.282], [6.226, 10.272, 19.459], [9.688, 5.212, 21.92], [6.186, 2.685, 22.121], [7.936, 3.799, 22.402], [2.688, 7.938, 22.125], [8.217, 6.504, 19.913], [0.778, 0.072, 17.113], [2.687, 1.215, 23.515], [6.356, 7.516, 16.133], [0.938, 7.604, 23.936], [10.279, 1.876, 17.709], [0.194, 7.711, 13.945], [8.226, 9.164, 15.536], [10.169, 4.831, 10.976], [9.527, 6.489, 11.849], [0.7, 0.683, 13.471], [6.641, 9.478, 17.609], [7.416, 8.496, 16.658], [0.379, 0.282, 15.186], [9.986, 9.149, 14.879], [3.513, 1.865, 17.809], [8.528, 2.853, 16.243], [9.786, 4.295, 17.843], [1.201, 5.04, 13.819], [9.7, 2.439, 9.47], [0.461, 9.039, 10.116], [2.03, 9.291, 18.191], [9.902, 3.114, 16.879], [9.083, 4.754, 9.524], [8.399, 7.719, 17.547], [2.894, 3.156, 18.339], [0.866, 6.141, 16.072], [4.452, 4.223, 15.05], [2.895, 8.473, 10.974]]}, "structure_after_r2SCAN": {"cell_angstrom": [10.5, 10.5, 29.0], "elements": "O Si Si O Si Si O O O O O O O O Si Si O Si O O Si O Si O O O O O O O O O Si Si Si Si O Si O O O O O O O O O Si Si Si O O Si O Si Si Si O O Si O Si O O O O O O O O Si O O O O Hf O Hf Hf O O Hf O O Hf O O O O O O O O O Hf O O O O Hf Hf O Hf Hf Hf O O Hf O Hf O O Hf Hf Hf O Hf O Hf Hf O Hf O O O O O O O O O O O O Hf O O Hf O O Hf Hf O O O O O Al O Al O P O Al P O O O Al O O P O O O O P O", "tags": "001111010100100111101010100001111000001110011111100001000101111000001001212112212111211222221112121212211222212222211212111111122121111222211212111111111111111111111111", "positions_angstrom": [[3.792, 8.636, 7.45], [7.759, 6.128, 5.717], [8.282, 10.505, 9.96], [4.918, 10.077, 11.802], [10.334, 8.814, 8.652], [1.91, 4.032, 14.446], [2.529, 9.743, 5.521], [4.343, 5.051, 9.646], [0.84, 8.974, 7.324], [9.679, 7.317, 8.794], [9.82, 1.981, 7.853], [0.315, 0.647, 5.833], [8.539, 9.418, 11.168], [5.934, 2.507, 5.427], [5.158, 8.145, 8.192], [3.3, 10.382, 11.562], [9.405, 4.331, 12.348], [3.12, 1.459, 8.757], [2.526, 11.015, 12.775], [5.305, 6.587, 7.809], [2.092, 3.701, 10.34], [7.894, 6.068, 7.328], [5.919, 5.942, 12.628], [7.062, 10.428, 5.381], [5.812, 2.748, 9.896], [6.581, 5.103, 5.269], [7.075, 1.338, 7.579], [5.059, 8.904, 5.144], [7.426, 7.683, 5.308], [5.17, 8.351, 9.755], [4.648, 5.454, 16.343], [3.03, 0.69, 10.181], [8.999, 5.724, 13.003], [0.003, 4.905, 5.856], [1.467, 10.311, 6.606], [2.9, 5.617, 5.65], [6.392, 8.9, 7.449], [5.436, 4.038, 5.734], [4.917, 5.718, 13.912], [5.372, 7.331, 12.067], [6.675, 0.234, 9.743], [0.161, 3.307, 5.703], [8.515, 2.015, 5.53], [7.436, 6.112, 13.11], [1.41, 2.906, 13.473], [8.842, 1.468, 10.32], [2.647, 3.014, 8.95], [0.63, 6.608, 14.626], [6.073, 1.459, 8.867], [7.073, 1.446, 5.96], [10.377, 5.223, 7.455], [4.625, 1.343, 8.158], [3.629, 8.592, 5.814], [5.792, 4.628, 11.716], [6.535, 8.962, 5.81], [9.963, 1.967, 6.233], [4.356, 5.309, 8.074], [3.436, 3.388, 11.292], [9.2, 5.596, 5.135], [4.871, 3.86, 10.628], [0.573, 3.026, 10.505], [4.69, 8.534, 11.268], [9.078, 9.854, 8.657], [1.372, 5.433, 5.182], [4.016, 4.548, 5.063], [2.956, 5.472, 7.276], [5.168, 4.098, 7.35], [2.117, 0.875, 7.68], [1.544, 5.211, 10.559], [3.246, 7.139, 5.242], [9.157, 5.873, 8.308], [9.629, 5.969, 14.492], [5.082, 8.335, 23.928], [8.577, 10.146, 20.231], [1.585, 11.149, 23.883], [10.676, 1.258, 19.927], [5.133, 10.003, 20.269], [1.584, 4.529, 22.393], [5.085, 9.781, 22.406], [5.296, 2.634, 16.938], [6.836, 5.944, 21.911], [3.242, 10.67, 19.814], [3.505, 6.716, 18.483], [10.338, 10.612, 18.368], [5.083, 4.528, 22.395], [1.973, 1.774, 19.727], [1.244, 9.933, 20.361], [6.836, 11.194, 21.921], [1.583, 5.894, 23.868], [8.582, 11.148, 23.882], [8.586, 5.895, 23.868], [3.334, 5.943, 21.912], [3.95, 8.237, 16.424], [0.958, 9.258, 16.307], [7.146, 3.425, 17.075], [8.581, 3.091, 23.924], [10.429, 10.359, 13.083], [8.581, 8.335, 23.927], [1.054, 3.867, 15.896], [6.833, 7.19, 23.498], [2.205, 7.928, 17.281], [5.082, 3.089, 23.926], [1.584, 9.782, 22.408], [7.021, 5.982, 19.787], [10.296, 5.704, 19.732], [3.334, 3.414, 22.111], [10.334, 8.668, 22.116], [8.584, 9.782, 22.407], [10.332, 11.194, 21.926], [5.342, 7.164, 17.181], [6.833, 8.668, 22.115], [3.333, 11.195, 21.924], [10.333, 7.189, 23.498], [10.332, 1.947, 23.507], [3.333, 7.19, 23.498], [4.549, 1.489, 18.918], [3.402, 5.224, 19.67], [1.584, 3.091, 23.923], [9.903, 8.756, 19.27], [6.833, 1.943, 23.505], [6.198, 3.95, 15.117], [10.231, 8.739, 11.813], [3.549, 3.856, 14.804], [5.242, 4.883, 20.293], [1.524, 4.765, 20.288], [7.375, 2.16, 18.674], [6.104, 7.494, 18.985], [10.333, 3.416, 22.112], [5.088, 11.147, 23.88], [0.83, 7.393, 19.003], [5.085, 5.894, 23.868], [6.943, 5.125, 17.934], [3.009, 1.756, 16.913], [8.655, 4.63, 20.268], [6.827, 10.928, 19.425], [10.334, 5.943, 21.911], [6.832, 3.415, 22.112], [8.582, 4.53, 22.394], [3.334, 8.669, 22.116], [8.813, 7.174, 19.936], [1.33, 0.622, 17.019], [3.334, 1.945, 23.506], [6.906, 8.07, 16.197], [1.584, 8.335, 23.927], [10.819, 2.438, 17.798], [0.44, 8.092, 13.94], [8.751, 9.681, 15.515], [10.34, 4.921, 10.964], [9.779, 6.693, 11.865], [1.097, 1.199, 13.44], [7.251, 10.089, 17.614], [7.975, 9.056, 16.678], [0.695, 0.886, 15.161], [10.462, 9.66, 14.817], [4.065, 2.427, 17.77], [9.063, 3.421, 16.324], [10.363, 4.872, 17.883], [1.639, 5.528, 13.889], [9.727, 2.625, 9.422], [0.592, 9.016, 10.093], [2.606, 9.846, 18.143], [10.441, 3.667, 16.949], [9.166, 4.736, 9.547], [8.992, 8.314, 17.561], [3.513, 3.726, 18.353], [1.23, 6.686, 16.107], [4.865, 4.678, 15.055], [3.049, 8.729, 11.36]]}, "run_times": ["melt and quench of 2 cells with the learned potential PET-MAD, 64 runs (168 atoms): 2,604 to 7,128 s each on 4 vCPUs (AMD EPYC, Intel Xeon).", "r²SCAN relaxation, 127 runs (168 atoms): 114 to 1,436 s each on 16 vCPUs (AMD EPYC, Intel Xeon).", "HSE06 single point, 4 runs (168 atoms): 409 to 771 s each on 16 vCPUs (AMD EPYC, Intel Xeon)."]}